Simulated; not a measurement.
{"formula": "Ti5Pt", "space_group": "Cmmm", "property": "plasma frequency and Fermi velocity", "method": {"name": "r²SCAN", "program": "The DFT code and BoltzTraP2 26.3.1", "known_error": "In our tests on 28 metals, its plasma frequencies missed the measured ones by 13% in the median and were mostly too high, most of all in the magnets Fe and FeSn, at 1.7 and 2.6 times the measured."}, "notes": ["BoltzTraP2 interpolated the bands from 3210 irreducible k-points. The sums over the Fermi surface are at 300 K, without spin–orbit coupling. The plasma frequency is Drude's, unscreened. All electrons are taken to have one mean free path λ, which isn't calculated. Correlations that make electrons heavier are left out.", "These are the figures of the magnetic order that is given, and can change much with that order."], "caution": "The crystal's structure or ground state is in some doubt; see the notes after the results.", "structure": {"cell": {"a": 4.392, "b": 13.716, "c": 3.299}, "sites": [["Ti", "2a", 0, 0, 0], ["Ti", "4i", 0, 0.34, 0], ["Ti", "4j", 0, 0.1725, 0.5], ["Pt", "2c", 0.5, 0, 0.5]], "relaxed_in": "r²SCAN", "starting_structure": "a calculated one from the Alexandria database"}, "values": {"plasma_frequency_eV": 2.49, "rms_fermi_velocity_1e5_m_per_s": 2.36, "resistivity_times_mean_free_path_1e-16_ohm_m2": 21.4, "lowest_plasma_frequency_eV": 2.16, "highest_plasma_frequency_eV": 2.81, "resistivity_times_mean_free_path_along_best_axis_1e-16_ohm_m2": 19.2, "resistivity_times_mean_free_path_along_worst_axis_1e-16_ohm_m2": 27.0}, "ground_state": {"method": "r²SCAN", "program": "dft", "energy_above_hull_meV_per_atom": 80, "magnetic_order": "antiferromagnetic"}, "notes_on_the_results": {"notes": ["The plasma frequency is 2.81 eV along c, 2.47 along a and 2.16 along b, with a root mean square of 2.49. On their own k-mesh, these sums have 0.71 states per eV and atom at the Fermi level.", "The resistivity times λ is 19.2 × 10⁻¹⁶ Ω m² along a, 19.7 along c and 27.0 along b, with a harmonic mean of 21.4.", "The remaining notes are on the crystal's structure and ground state.", "Only some starts reach its moments, and DFT often gives such a metal moments that the real one lacks, so this one's may not be real."]}, "run_times": {"this_property": ["r²SCAN single point with band energies, 15 runs (12 atoms, 480 k-points, spin-polarised): from 31 s (bands at 83 k-points) to 62 s (bands at 320 k-points) on 16 vCPUs (AMD EPYC), summing to 12 min.", "BoltzTraP2, band interpolation and Boltzmann transport, 4 runs (12 atoms, 24 bands): from 5 s (192 irreducible k-points) to 15 s (1,197 irreducible k-points) on 4 vCPUs (AMD EPYC), summing to 34 s.", "BoltzTraP2, band interpolation and Boltzmann transport (12 atoms, 24 bands, 3,210 irreducible k-points): 48 s on 32 vCPUs (Intel Xeon).", "Together these used 3.5 vCPU-hours."]}}